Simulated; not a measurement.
{"material": "amorphous Ga₆₆Zn₁₈In₈Sn₈ oxide", "family": "amorphous oxide semiconductors", "design": {"base": "Ga", "second": "Zn", "second_percent": 18, "third": "In", "third_percent": 8, "fourth": "Sn", "fourth_percent": 8}, "nominal_atomic_percent": {"Ga": 26.94, "In": 3.27, "O": 59.18, "Sn": 3.27, "Zn": 7.35}, "method": "One cell of this glass, which learned potentials quenched from the melt and DFT then relaxed. One cell's values scatter about the glass's. Springs kept the hot anions from pairing. So fast a quench leaves more disorder than a real glass has, and the composition may really crystallise or unmix. VASP then calculated the cells in r²SCAN+rVV10 at one k-point, without spin. A cell counts as relaxed if no force is over 0.15 eV/Å. A learned potential proposes how the ions follow a strain or a field, and directions in which it slides are pinned. That can leave one cell's modulus a fifth too high. The moduli are Voigt's averages, an upper bound. Neighbours are counted within 1.32 times the cation's usual distance to its three nearest anions, and their means are over the cations. The mean bond length averages each kind of bond's median. The formation energy is from the elements' crystals and molecules, whose runs had their own cutoff and k-meshes, with no correction. The electrons' responses are plain r²SCAN's. The spectrum is of independent electrons on a finer mesh, with the empty bands raised by HSE06's shift. Tauc's line is fitted where α is 30,000 to 200,000 per cm, and no gap is given where it ends well below the cells' lowest transitions. The index is at 633 nm, from ε∞ in a finite field, with that spectrum's dispersion.", "check_against_measurements": {"summary": "Against measurements on dense films and bulk glasses of oxides and oxynitrides, this method's mean error, and its root-mean-square error in a change, were: density 1% low and 5% (45 cases); Young's modulus 18% low and 21% (29 cases); index 1% high and 3% (34 cases); dielectric constant κ 3% low and 37% (76 cases); Tauc gap 13% low and 23% (31 cases, and 1 with no value). Over amorphous materials of all sorts, they were 1% high and 2% for 50 bond lengths, and 1% high and 13% for 53 coordination numbers. No formation energy or thermal conductivity was compared.", "properties": {"density": {"bar": "met", "least_change_taken_as_resolved": "12%"}, "Young's modulus": {"bar": "missed, with an error in a change of 21% (23% among films), against a bar of 11% and 64% for predicting no change", "least_change_taken_as_resolved": "26%"}, "refractive index": {"bar": "missed, with an error in a change of 4.1% among films, against a bar of 3.5% and 19% for predicting no change", "least_change_taken_as_resolved": "7%"}, "dielectric constant κ": {"bar": "missed, with an error in a change of 37% (45% among films), against a bar of 15% and 90% for predicting no change", "least_change_taken_as_resolved": "57%"}, "mean bond length": {"bar": "missed, with an error in a change of 2.7% among films, against a bar of 2% and 22% for predicting no change", "least_change_taken_as_resolved": "4%"}, "mean coordination number": {"bar": "missed, with an error in a change of 13% (15% among films), against a bar of 10% and 69% for predicting no change", "least_change_taken_as_resolved": "17%"}}}, "atoms_in_the_cell": {"Ga": 27, "In": 3, "O": 60, "Sn": 4, "Zn": 7}, "density_g_per_cm3": 5.559, "youngs_modulus_gpa": 104.789, "mean_coordination": 4.659, "mean_bond_length_angstrom": 1.955, "formation_energy_ev_per_atom": -1.872, "bulk_modulus_gpa": 75.251, "shear_modulus_gpa": 41.324, "failures": [], "structure_from_the_learned_potential": {"cubic_cell_side_angstrom": 10.768, "positions_angstrom": {"Ga": [[9.028, 7.391, 4.905], [4.452, 3.222, 3.042], [2.145, 10.387, 1.545], [6.102, 0.939, 7.938], [6.788, 4.174, 7.998], [2.232, 0.161, 6.259], [3.439, 10.541, 9.268], [8.112, 10.55, 10.11], [5.651, 5.893, 10.682], [8.335, 7.378, 9.143], [6.454, 5.27, 4.58], [0.477, 10.765, 9.417], [4.347, 3.174, 9.299], [2.663, 4.69, 0.896], [9.28, 4.505, 3.92], [10.675, 2.23, 5.521], [4.548, 1.318, 0.926], [4.4, 5.709, 6.552], [2.566, 3.277, 6.539], [9.321, 1.565, 1.177], [0.406, 6.975, 10.691], [4.442, 8.762, 1.073], [3.347, 5.646, 3.962], [4.738, 0.895, 5.267], [7.055, 9.67, 5.724], [7.124, 7.168, 2.213], [8.995, 5.105, 0.837]], "In": [[1.319, 2.139, 2.918], [6.965, 10.623, 2.481], [1.692, 8.81, 4.074]], "O": [[3.374, 4.494, 5.439], [2.748, 4.016, 2.695], [5.217, 1.81, 3.816], [0.838, 10.427, 2.834], [1.951, 6.756, 3.758], [3.035, 8.928, 2.225], [1.04, 9.438, 5.96], [9.56, 5.644, 5.403], [6.55, 6.695, 9.178], [5.829, 4.306, 9.671], [0.305, 2.204, 1.153], [9.81, 10.538, 0.217], [0.654, 4.828, 9.165], [6.382, 0.576, 6.114], [4.042, 6.906, 7.913], [3.7, 5.853, 10.607], [2.794, 3.299, 10.483], [3.506, 1.678, 6.486], [7.763, 0.862, 8.671], [10.66, 1.726, 9.185], [1.979, 10.528, 10.532], [4.42, 1.337, 9.856], [7.996, 8.738, 1.835], [1.513, 7.604, 9.425], [5.06, 4.954, 3.365], [3.019, 1.221, 2.006], [6.2, 9.57, 4.079], [3.385, 4.253, 7.985], [8.642, 4.013, 7.896], [4.179, 8.859, 10.008], [4.911, 10.287, 8.074], [10.45, 3.13, 3.942], [7.429, 8.987, 9.425], [10.274, 8.142, 3.741], [5.247, 2.962, 1.377], [7.533, 3.956, 3.803], [5.241, 10.424, 1.319], [9.426, 6.957, 7.756], [0.356, 8.184, 1.282], [5.493, 7.316, 1.322], [7.385, 6.826, 4.036], [3.57, 10.138, 5.14], [7.156, 5.562, 1.159], [4.452, 6.779, 5.008], [9.004, 0.457, 2.802], [1.472, 1.434, 4.961], [9.535, 5.652, 2.513], [1.3, 6.342, 7.052], [8.634, 3.333, 0.892], [6.171, 5.107, 6.44], [1.046, 5.547, 0.965], [9.486, 1.229, 6.367], [8.715, 8.993, 5.76], [9.361, 6.518, 10.477], [6.102, 8.351, 6.615], [0.697, 3.507, 6.66], [7.519, 0.926, 0.703], [10.273, 9.558, 8.424], [5.655, 2.694, 7.841], [2.031, 0.039, 8.09]], "Sn": [[9.881, 9.474, 2.141], [10.371, 5.188, 7.372], [2.433, 5.94, 8.787], [5.501, 8.363, 8.514]], "Zn": [[10.0, 10.176, 6.593], [4.751, 8.602, 5.055], [6.99, 3.562, 1.882], [0.874, 3.029, 10.128], [9.146, 2.098, 8.1], [0.458, 6.575, 2.611], [0.587, 8.11, 7.661]]}}, "structure_relaxed_by_dft": {"cubic_cell_side_angstrom": 10.716, "positions_angstrom": {"Ga": [[8.99, 7.343, 4.927], [4.453, 3.157, 3.002], [2.124, 10.323, 1.579], [5.976, 0.934, 7.939], [6.776, 4.181, 7.979], [2.244, 0.14, 6.258], [3.385, 10.447, 9.219], [7.987, 10.521, 10.149], [5.65, 5.871, 10.636], [8.327, 7.411, 9.055], [6.381, 5.272, 4.534], [0.418, 10.705, 9.421], [4.337, 3.167, 9.225], [2.646, 4.653, 0.867], [9.213, 4.474, 3.876], [10.575, 2.215, 5.506], [4.536, 1.298, 0.878], [4.362, 5.541, 6.543], [2.542, 3.15, 6.422], [9.285, 1.602, 1.186], [0.448, 7.06, 10.657], [4.419, 8.71, 1.084], [3.338, 5.572, 3.909], [4.769, 0.773, 5.182], [7.035, 9.644, 5.736], [7.127, 7.158, 2.194], [9.019, 5.125, 0.784]], "In": [[1.325, 2.134, 2.918], [6.876, 10.712, 2.569], [1.714, 8.77, 4.1]], "O": [[3.399, 4.332, 5.318], [2.725, 3.969, 2.657], [5.263, 1.7, 3.713], [0.84, 10.442, 2.901], [1.956, 6.716, 3.783], [3.025, 8.869, 2.264], [1.011, 9.389, 5.976], [9.534, 5.586, 5.364], [6.556, 6.635, 9.098], [5.823, 4.273, 9.655], [0.333, 2.22, 1.144], [9.722, 10.525, 0.265], [0.659, 4.814, 9.119], [6.382, 0.601, 6.127], [4.027, 6.858, 7.835], [3.688, 5.818, 10.527], [2.787, 3.258, 10.389], [3.579, 1.588, 6.452], [7.645, 0.867, 8.693], [10.55, 1.712, 9.153], [1.947, 10.464, 10.511], [4.428, 1.29, 9.742], [7.937, 8.779, 1.882], [1.54, 7.618, 9.34], [5.044, 4.911, 3.254], [3.026, 1.217, 2.006], [6.09, 9.61, 4.124], [3.364, 4.238, 7.872], [8.629, 4.008, 7.875], [4.146, 8.792, 9.964], [4.809, 10.173, 7.96], [10.378, 3.083, 3.9], [7.331, 8.956, 9.426], [10.246, 8.106, 3.752], [5.217, 2.953, 1.316], [7.468, 3.938, 3.739], [5.236, 10.36, 1.296], [9.382, 6.941, 7.638], [0.392, 8.252, 1.311], [5.468, 7.264, 1.335], [7.349, 6.823, 4.029], [3.514, 9.993, 5.1], [7.18, 5.567, 1.122], [4.49, 6.639, 4.99], [8.954, 0.525, 2.845], [1.511, 1.505, 5.018], [9.51, 5.644, 2.487], [1.316, 6.298, 6.988], [8.632, 3.352, 0.792], [6.166, 5.049, 6.401], [1.059, 5.586, 0.949], [9.376, 1.212, 6.341], [8.699, 8.99, 5.7], [9.36, 6.583, 10.404], [6.13, 8.271, 6.588], [0.679, 3.482, 6.63], [7.434, 1.009, 0.769], [10.165, 9.46, 8.453], [5.617, 2.713, 7.785], [1.96, 0.076, 8.078]], "Sn": [[9.818, 9.482, 2.213], [10.334, 5.157, 7.323], [2.423, 5.919, 8.731], [5.458, 8.283, 8.462]], "Zn": [[9.932, 10.135, 6.631], [4.748, 8.467, 5.079], [6.97, 3.564, 1.785], [0.848, 3.018, 10.053], [9.024, 2.081, 8.085], [0.473, 6.566, 2.622], [0.6, 8.081, 7.583]]}}, "run_times": ["melt and quench on the learned potential PET-MAD-S 1.6 (with VASP's single points, to correct its pressure), 6 runs (98 to 101 atoms): 1,673 to 4,558 s each on 16 vCPUs (AMD EPYC, Intel Xeon).", "r²SCAN+rVV10 relaxation in VASP, 6 runs (98 to 101 atoms): 876 to 7,491 s each on 16 vCPUs (AMD EPYC, Intel Xeon).", "r²SCAN response to a field in VASP, 4 runs (98 to 101 atoms): 1,137 to 3,392 s each on 16 vCPUs (AMD EPYC, Intel Xeon).", "r²SCAN+rVV10 force constants in VASP, 4 runs (98 to 101 atoms): 1,039 to 2,305 s each on 16 vCPUs (AMD EPYC).", "r²SCAN+rVV10 elastic constants in VASP, 6 runs (98 to 101 atoms): 1,922 to 3,908 s each on 16 vCPUs (AMD EPYC, Intel Xeon).", "HSE06 levels in VASP, 4 runs (98 to 101 atoms): 262 to 760 s each on 16 vCPUs (AMD EPYC, Intel Xeon).", "r²SCAN optical spectrum in VASP, 4 runs (98 to 101 atoms): 1,397 to 2,229 s each on 16 vCPUs (AMD EPYC, Intel Xeon)."]}